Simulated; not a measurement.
{"formula": "K3NaMg2Pb2", "space_group": "Pm", "property": "relaxed structure and formation energy", "method": {"name": "r²SCAN", "program": "our DFT code", "known_error": "On alloys and other crystals with few anions or none in our tests, it missed measured formation enthalpies by 0.05 eV per atom and volumes by 1.5% on average. Its competing phases and elements may have used any of our builds. Put on one zero, their energies agreed within 0.13 meV per atom in nine of ten, but about one magnetic run in fifty ended in another state."}, "notes": ["The hull is built from a list of measured and predicted phases of these elements, in the same method. Most of those were relaxed by a learned potential and then loosely by DFT, which in a few left the potential's cell as it was.", "Without spin–orbit coupling, which lowers free atoms of Tl, Pb, Bi and Po, the cohesive energy is too high.", "A label such as K1 counts that element's sites, in the structure's order.", "The formation energy is relative to bcc K, bcc Na, hcp Mg and fcc Pb.", "Our list of phases has no other structure of this formula, so none was compared."], "caution": "Some of these results are doubtful; see the notes after them.", "structure": {"cell": {"a": 6.948, "b": 6.396, "c": 6.987, "beta": 101.74}, "sites": [["K", "1a", 0, 0, 0], ["K", "1a", 0.3585, 0, 0.6695], ["K", "1b", 0.0767, 0.5, 0.3922], ["Na", "1b", 0.7023, 0.5, 0.7176], ["Mg", "2c", 0.5473, 0.25, 0.2043], ["Pb", "1a", 0.8104, 0, 0.4734], ["Pb", "1b", 0.2944, 0.5, 0.9268]], "relaxed_in": "r²SCAN", "before_relaxation": {"source": "a calculated one from the Open Quantum Materials Database", "space_group": "Pm", "cell": {"a": 6.907, "b": 6.423, "c": 7.024, "beta": 102.06}, "sites": [["K", "1a", 0, 0, 0], ["K", "1a", 0.3639, 0, 0.6626], ["K", "1b", 0.0758, 0.5, 0.3813], ["Na", "1b", 0.714, 0.5, 0.7212], ["Mg", "2c", 0.5433, 0.2504, 0.1966], ["Pb", "1a", 0.814, 0, 0.4693], ["Pb", "1b", 0.2839, 0.5, 0.9146]]}}, "values": {"formation_energy_eV_per_atom": -0.212, "energy_above_hull_meV_per_atom": 31, "cohesive_energy_eV_per_atom": 1.8, "band_gap_eV": 0.0, "states_at_fermi_level_per_eV_per_atom": 0.011, "unenhanced_sommerfeld_coefficient_mJ_per_K2_per_mol_of_atoms": 0.03, "density_g_per_cm3": 3.3, "volume_Å3_per_atom": 37.99, "magnetic_order": "none", "formation_energy_with_spin_orbit_eV_per_atom": -0.232, "band_gap_with_spin_orbit_eV": 0.0, "states_at_fermi_level_with_spin_orbit_per_eV_per_atom": 0.014, "dimensions_of_bonding": 3, "is_polar": true, "nearest_neighbours_Å": {"Mg–Pb": 2.83, "Na–Pb": 3.44, "K–Pb": 3.65}, "neighbours": {"K1": "4 Pb (1 at 3.65, 1 at 3.80 and 2 at 3.89 Å), 4 K (1 at 3.73, 2 at 4.17 and 1 at 4.58 Å), 4 Mg (2 at 4.04 and 2 at 4.10 Å) and 2 Na at 4.09 Å", "K2": "4 Pb (1 at 3.67, 2 at 3.74 and 1 at 3.78 Å), 4 K (1 at 3.73, 2 at 4.03 and 1 at 4.58 Å), 2 Na at 3.96 Å and 4 Mg (2 at 4.03 and 2 at 4.07 Å)", "K3": "4 Pb (1 at 3.73, 2 at 3.79 and 1 at 3.86 Å), 2 Na at 3.79 and 4.48 Å, 4 Mg (2 at 3.98 and 2 at 4.09 Å) and 4 K (2 at 4.03 and 2 at 4.17 Å)", "Na": "4 Pb (1 at 3.44, 2 at 3.77 and 1 at 4.08 Å), 6 K at 3.79 to 4.48 Å and 4 Mg (2 at 3.87 and 2 at 4.09 Å)", "Mg": "2 Pb at 2.83 Å (178° apart), 2 Mg at 3.20 Å, 2 Na at 3.87 and 4.09 Å and 6 K at 3.98 to 4.10 Å", "Pb1": "2 Mg at 2.83 Å (69° apart), 6 K at 3.65 to 3.80 Å and 2 Na at 3.77 Å", "Pb2": "2 Mg at 2.83 Å (69° apart), 1 Na at 3.44 Å and 6 K at 3.73 to 3.89 Å [1 more Na at 4.08 Å]"}, "lowest_mixture_of_other_formulas": [{"formula": "K2MgPb", "space_group": "Cmcm", "share_of_atoms": 0.75, "formation_energy_eV_per_atom": -0.24, "structure_is_from": "OQMD"}, {"formula": "Na2MgPb", "space_group": "P6_3/mmc", "share_of_atoms": 0.25, "formation_energy_eV_per_atom": -0.251, "structure_is_from": "the Materials Project"}], "energy_above_that_mixture_meV_per_atom": 31}, "notes_on_the_results": {"notes": ["DFT reaches this structure both by itself and after a learned potential has taken the relaxation's first steps. No distortion of lower symmetry was looked for, except any that an order of spins or orbitals brings, so the crystal may be unstable against one.", "The values with spin–orbit coupling rest on a further run, with no atom moved. All the others leave it out. In our tests on six compounds, our DFT code and VASP differed by 0.01 eV per atom on average in the coupling's effect on the formation energy. The coupling's change in the states at the Fermi level is only rough, above all near a band's edge, since its tetrahedra aren't corrected for the bands' curvature. The states vary steeply with energy near the Fermi level, so their average can be far from the density at that level itself.", "The states at the Fermi level are averaged over about 0.1 eV. The mesh of k-points doesn't resolve so few, so they and the Sommerfeld coefficient are only rough.", "No moments survive from a start with parallel spins.", "Any gap is under 0.05 eV, as the valence and conduction bands touch or nearly do.", "With spin–orbit coupling any gap is at most 0.01 eV.", "Its bands, in r²SCAN, touch or overlap only slightly, and that functional can close a real gap."]}, "run_times": {"relaxation_and_ground_state": ["The learned potential PET-MAD, first guess at the structure, which DFT may not use (8 atoms): 18 s on 4 vCPUs (AMD EPYC).", "Our DFT code, r²SCAN single point, 3 runs (8 atoms): from 18 s (120 k-points, light settings) to 49 s (36 k-points, spin-polarised) on 4 vCPUs (Intel Xeon), summing to 99 s.", "Our DFT code, r²SCAN single point (8 atoms, 120 k-points, spin-polarised, light settings): 15 s on 16 vCPUs (Intel Xeon).", "Our DFT code, r²SCAN relaxation, 2 runs (8 atoms): 19 s (120 k-points, 7 steps) and 29 s (288 k-points, 3 steps) on 16 vCPUs (Intel Xeon).", "Our DFT code, r²SCAN relaxation (8 atoms, 36 k-points, 4 steps): 17 s on 4 vCPUs (Intel Xeon).", "Our DFT code, r²SCAN single point with band energies (8 atoms, 150 k-points, bands at 224 k-points): 18 s on 16 vCPUs (Intel Xeon).", "Our DFT code, r²SCAN single point with band energies (8 atoms, 150 k-points, bands at 10 k-points): 36 s on 4 vCPUs (Intel Xeon).", "Our DFT code, r²SCAN single point with density of states (8 atoms, 72 k-points, 576-point k-mesh for the density of states): 26 s on 16 vCPUs (Intel Xeon).", "Our DFT code, r²SCAN+SOC single point with density of states (8 atoms, 72 k-points, 576-point k-mesh for the density of states): 2.5 min on 16 vCPUs (Intel Xeon).", "Our DFT code, r²SCAN+SOC single point with band energies, 2 runs (8 atoms, 72 k-points): 26 s (bands at 13 k-points) and 32 s (with a search for the band edges over many further k-points) on 16 vCPUs (Intel Xeon).", "Together these used 95 vCPU-minutes."]}}